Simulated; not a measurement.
{"formula": "Ti3Pd12Zn", "space_group": "P4/mmm", "property": "barrier to an atom's migration", "of": {"atom": "Pd", "mechanism": "vacancy", "path": "the easiest that leads in all three directions"}, "method": {"name": "r²SCAN in a supercell, on paths from nudged elastic bands in the learned potential PET-MAD", "program": "The DFT code, with UPET 0.3.1 and ASE 3.30 for the paths", "known_error": ""}, "notes": ["The barrier is the least energy, above the lowest form of one isolated vacancy, at which the hops that were found join into one network in three directions. The energy to make the vacancy, its binding to other defects, and zero-point motion are left out.", "The supercell has 128 atoms and repeats every 11.0 Å, with the crystal's lattice held. The vacancy is neutral, since the crystal is a metal.", "The potential's own figures and the size corrections come from structures that the learned potential PET-MAD relaxed and DFT didn't. The potential was trained on r²SCAN.", "Each energy has its own size correction, for the strain between the defect and its periodic copies, which the potential finds in a cell of 256 atoms.", "An element's sites are numbered in the order in which the structure lists them.", "The search follows a limited number of forms and hops, and can miss a lower path.", "Fixed settings of the search for hops, unless a run says otherwise: BFGS relaxes the defect's forms to 0.015 eV/Å or for 150 steps, whichever comes first. Each hop is first relaxed halfway along, in up to 5 of the roomiest ways past the atoms in between. Only hops that may bear on a barrier, and a few more, get a band, by one of those ways. Another way gets one only if its middle lies below that band's top, so a lower way can be missed. A band starts with 5 to 9 images between its ends, and has springs of 1 eV/Å² and the improved tangent. FIRE moves it to 0.3 eV/Å or for 25 steps, and then, with its top image climbing and looser limits for the others, to 0.04 eV/Å or for 80 steps. A band that passes a resting place is split there. A top image that hasn't settled is then moved on its own, by BFGS. A hop is given up if its ends relax to other places, if over 0.12 eV/Å is left on its top image, or if an atom jumps over 2.2 Å between images. In a larger cell BFGS relaxes each form and saddle to 0.01 eV/Å or for 110 steps, with a saddle kept from moving along its unstable mode, or along its band if none is found. It counts as lost there if its fastest atom's distance to one of its 4 nearest neighbours changes by over 0.3 Å. Any band still running 120 minutes into the search is stopped, and so is any relaxation at 180 minutes.", "Fixed settings of the denser bands in PET-MAD: up to 12 hops that still have no saddle, and may decide the easiest path or the barrier that was asked for, get such bands from two starts, and keep the lower. Those have 7 to 35 images between their ends, whatever number the run has set, and springs of 5 eV/Å². FIRE moves them whole for up to 250 steps, and only then do their top images climb, by BFGS. They are given up 220 minutes into the search, and in this potential the search's other two limits on time are 180 minutes longer than usual.", "Fixed settings of DFT's correction of a hop: it takes up to 10 quasi-Newton steps, which start from the potential's force constants and move no atom over 0.2 Å. They end once the next is predicted to change the energy by under 0.02 eV, or 0.06 after the last that is allowed, and that change is added. A saddle whose first forces reach 0.15 eV/Å (rms) is also tested by a step off it, if any step is left."], "values": {"barrier_in_all_three_directions_eV": 1.66, "hops_calculated_in_DFT": [{"between": "Pd5 and Pd3", "length_Å": 2.74, "direction": "in the ac plane", "saddle_above_the_lowest_form_eV": 1.43}, {"between": "Pd3 and Pd4", "length_Å": 2.74, "direction": "in the ac plane", "saddle_above_the_lowest_form_eV": 1.53}, {"between": "Pd1 and Pd4", "length_Å": 2.74, "direction": "in the ac plane", "saddle_above_the_lowest_form_eV": 1.66}], "neighbours_of_the_moving_atom": {"at_the_limiting_saddle": "2 Ti at 2.47 Å and 5 Pd at 2.62 to 3.06 Å", "nearest_other_atom_there": "Pd at 3.07 Å", "nearest_Ti_there_had_they_not_moved": "2.29 Å", "nearest_Ti_when_it_is_on_its_lattice_site": "4 at 2.74 to 2.83 Å"}, "size_correction_in_the_barrier_eV": 0.05, "by_the_learned_potential_alone": {"barrier_in_all_three_directions_eV": 1.51, "energies_along_the_limiting_hop_without_size_correction_eV": [0.45, 0.66, 1.14, 1.46, 1.18, 0.71, 0.48], "limiting_hop_bows_by_Å": 0.1}}, "structure": {"cell": {"a": 3.894, "c": 15.534}, "sites": [["Ti", "1a", 0, 0, 0], ["Ti", "2g", 0, 0, 0.2563], ["Pd", "1c", 0.5, 0.5, 0], ["Pd", "1d", 0.5, 0.5, 0.5], ["Pd", "2h", 0.5, 0.5, 0.2486], ["Pd", "4i", 0, 0.5, 0.124], ["Pd", "4i", 0, 0.5, 0.3729], ["Zn", "1b", 0, 0, 0.5]], "relaxed_in": "r²SCAN", "starting_structure": "a calculated one from the Alexandria database"}, "ground_state": {"method": "r²SCAN", "program": "dft", "energy_above_hull_meV_per_atom": 0, "magnetic_order": "none"}, "notes_on_the_results": {"notes": ["As the potential relaxes it, without DFT, the vacancy is lowest at Pd2. It is 0.25 eV higher at Pd5, 0.40 eV higher at Pd3, 0.45 eV higher at Pd1 and 0.49 eV higher at Pd4.", "For the vacancy, DFT's energy is that of a structure which the potential relaxed and DFT didn't, since DFT's forces on it were already small. The path also needs 1 other kind of hop, with a lower saddle, which this calculation left to the potential. Only hops between Pd's own sites were tried, though in an alloy a path through another element's may be lower.", "On the potential's vacancy and saddle, r²SCAN found forces of 0.04 eV/Å (rms). Relaxing the saddle in r²SCAN moved atoms by up to 0.05 Å. That took 1 step for the saddle.", "Of 18 candidate hops, the potential has a finished band for 6. The search dropped 4 of the 18 beforehand, for lying over about 5 eV halfway or for sliding to another resting place. With no correction for the cell's size, it has the limiting hop's top at 1.46 eV. The lowest hops that this calculation left to the potential are one from Pd2 to Pd5, of 2.77 Å in the ac plane, with its top at 0.93 eV; one from Pd5 to Pd5, of 2.75 Å along ⟨110⟩, at 1.19 eV; one from Pd4 to Pd4, of 2.75 Å along ⟨110⟩, at 1.50 eV. Those with no finished band include one from Pd2 to Pd2, of 3.89 Å along a, whose roughly relaxed middle lies at 2.95 eV.", "The easiest path, which crosses the crystal in the ab plane, takes 0.91 eV, by a calculation that rests partly on structures which only the potential relaxed.", "In the supercell the potential has 0.93 eV for the saddle that limits its own easiest path, and on the same structures, with no atom moved, a second potential, PET-OMat, has 0.91 eV."]}, "run_times": {"this_property": ["The learned potential PET-MAD, relaxations and nudged elastic bands for a vacancy's hops, then single points of the smaller cell in PET-OMat (127 atoms, at least 6 paths, minima and saddles relaxed again with 255 atoms): 6.3 min on 16 vCPUs (AMD EPYC).", "The learned potential PET-MAD, finite-difference Hessian to precondition DFT's steps, 4 runs (127 atoms): 3.6 to 3.8 min each on 4 vCPUs (AMD EPYC), summing to 15 min.", "r²SCAN single point, 7 runs (127 atoms, 36 k-points): 1.7 to 8.9 min each on 16 vCPUs, summing to 44 min.", "Together these used 14 vCPU-hours."]}}